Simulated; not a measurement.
{"formula": "Ca2MnIrO6", "space_group": "P2_1/m", "property": "effective masses", "method": {"name": "r²SCAN+U without spin–orbit coupling or phonons, as the bare bands' conductivity masses, averaged over each edge's carriers at 300 K", "program": "The DFT code and BoltzTraP2 26.3.1", "known_error": "We have no test on magnets, whose masses depend strongly on the functional and the U."}, "notes": ["A carrier's mass is the harmonic mean over directions.", "The distance to the next band is the least at one k-point, among the states within 0.1 eV of the edge.", "A density-of-states mass is that of one band with both spins which would hold as many carriers.", "Spin–orbit coupling on its heavy atoms can change the masses markedly.", "The moments are held in their order, which a real crystal may have lost at 300 K. Another order, even of nearly the same energy, can halve or double a heavy mass.", "These masses can depend strongly on the U, and with the same U two codes differed by a quarter in one of our tests. Real carriers in such a crystal may hop as small polarons, which are left out.", "Coordinates of k are in the reciprocal axes of the conventional cell.", "The remaining notes are on the crystal's structure and ground state.", "The magnetic orders were compared without spin–orbit coupling, which is strong on Ir, and can change which is lowest.", "r²SCAN+U can choose the wrong magnetic order, or give one to a crystal that really has none."], "caution": "Some of these results are doubtful; see the notes after them.", "values": {"electron_mass_mₑ": 2.2, "electron_masses_by_direction_mₑ": {"at 6° from [10−1]": 1.1, "along b": 3.2, "at 3° from [101]": 5.9}, "electron_density_of_states_mass_mₑ": 3.1, "effective_density_of_conduction_states_at_300_K_per_cm3": 1.4e+20, "conduction_bottom_at": "near k = (0, 0.2, 0.5)", "distance_to_the_next_conduction_band_of_its_spin_eV": 0.0, "distance_to_the_conduction_bottom_of_the_other_spin_eV": 1.67, "hole_mass_mₑ": 0.91, "hole_masses_by_direction_mₑ": {"along [10−1]": 0.4, "along b": 1.9, "at 4° from [101]": 3.4}, "hole_density_of_states_mass_mₑ": 2.6, "effective_density_of_valence_states_at_300_K_per_cm3": 1e+20, "valence_top_at": "near k = (0.29, 0.47, −0.2)", "distance_to_the_next_valence_band_of_its_spin_eV": 0.0, "distance_to_the_valence_top_of_the_other_spin_eV": 0.31}, "structure": {"cell": {"a": 5.364, "b": 7.535, "c": 5.634, "beta": 91.78}, "sites": [["Ca", "2e", 0.0202, 0.25, 0.4288], ["Ca", "2e", 0.4938, 0.25, 0.9475], ["Mn", "2a", 0, 0, 0], ["Ir", "2d", 0.5, 0, 0.5], ["O", "2e", 0.6148, 0.25, 0.544], ["O", "2e", 0.9149, 0.25, 0.0273], ["O", "4f", 0.2164, 0.0502, 0.6881], ["O", "4f", 0.3003, 0.0502, 0.2007]], "relaxed_in": "r²SCAN+U (U = 1.7 eV on Mn)", "starting_structure": "a calculated one from the Open Quantum Materials Database"}, "ground_state": {"method": "r²SCAN+U", "program": "dft", "energy_above_hull_meV_per_atom": 33, "magnetic_order": "ferrimagnetic"}, "notes_on_the_results": {"notes": ["HSE06 puts the conduction bottom at zone-boundary point k = (0, 0, 0.5), so the electrons' masses may differ from these.", "HSE06 puts the valence top at zone-boundary point k = (0.5, 0, 0), so the holes' masses may differ from these.", "The gap of these bands, 0.13 eV, is well under HSE06's, 1.18, but HSE06 can overstate the gaps of such compounds, so either may be the nearer.", "The real crystal may be a metal, without these band edges.", "The remaining notes are on the crystal's structure and ground state.", "The crystal has moments on Ir, which has no U, and in our tests on such compounds so narrow a gap in r²SCAN+U was typically a seventh of HSE06's."]}, "run_times": {"this_property": ["r²SCAN+U single point with band energies, 7 runs (20 atoms, 168 k-points, spin-polarised): from 21 s (bands at 2 k-points) to 85 s (bands at 288 k-points) on 16 vCPUs, summing to 6.7 min.", "BoltzTraP2, band interpolation and Boltzmann transport (20 atoms, 10 bands, 628 irreducible k-points): 30 s on 4 vCPUs (AMD EPYC).", "Together these used 1.8 vCPU-hours."]}}